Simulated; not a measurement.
{"formula": "Ca3N", "space_group": "P6_3/mcm", "property": "electric field gradients and quadrupole couplings", "method": {"name": "r²SCAN+rVV10", "program": "dft", "known_error": "In our tests on 74 crystals, 83 quadrupole couplings of various elements lay typically 10% from the measured ones, and within 25% four times in five, though small ones can be far off."}, "notes": ["The gradients are for atoms at rest. Vzz is the tensor's principal value of largest size. A coupling is the size of eQVzz/h, for the isotope's tabulated quadrupole moment Q (Stone, IAEA, INDC(NDS)-0833, 2021)."], "caution": "Some of these results are doubtful; see the notes after them.", "values": {"sites": {"Ca": {"Vzz_1e21_V_per_m2": 5.16, "asymmetry": 0.4, "isotope": "43Ca", "quadrupole_coupling_size_MHz": 5.09, "highest_NQR_line_MHz": 1.07}, "N": {"Vzz_1e21_V_per_m2": -2.62, "asymmetry": 0.0, "Vzz_axis": "along c", "isotope": "14N", "quadrupole_coupling_size_MHz": 1.3, "highest_NQR_line_MHz": 0.972}}}, "structure": {"cell": {"a": 6.559, "c": 6.254}, "sites": [["Ca", "6g", 0.2772, 0, 0.25], ["N", "2b", 0, 0, 0]], "relaxed_in": "r²SCAN+rVV10", "starting_structure": "a calculated one, made by putting other elements into a structure from the Materials Project or the Crystallography Open Database and relaxing it with the learned potential PET-OMat"}, "ground_state": {"method": "r²SCAN+rVV10", "program": "dft", "energy_above_hull_meV_per_atom": 28, "magnetic_order": "none"}, "notes_on_the_results": {"notes": ["By Löwdin's projections, N's p orbital along the axis of Vzz holds 1.49 electrons, and the two across it 1.44 each on average. These counts move charge from anions to cations, so they compare only between sites with like neighbours, and to about 0.03 electron. In our tests an imbalance of under 0.2 electron followed the gradient poorly.", "At Ca, a coarser mesh of k-points may change the gradient by up to a quarter, or by 0.04 × 10²¹ V/m² where it is small."]}, "run_times": {"this_property": ["r²SCAN+rVV10 single point with electric field gradients, 2 runs (8 atoms): 7 s (10×10×10 k-mesh) and 10 s (13×13×13 k-mesh) on 16 vCPUs (AMD EPYC).", "r²SCAN+rVV10 single point (8 atoms, 8×8×8 k-mesh): 18 s on 4 vCPUs (AMD EPYC).", "Together these used 5.7 vCPU-minutes."]}}